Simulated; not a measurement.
{"formula": "SrLa3P4", "space_group": "P2/c", "property": "band gap", "method": {"name": "HSE06, without phonons or spin–orbit coupling", "program": "dft", "known_error": "In our tests HSE06 closed several narrow gaps, of up to 0.3 eV, and an optical one of 0.75 eV. A zero can also be false where the real crystal has a lower symmetry."}, "values": {"band_gap_eV": 0.0}, "structure": {"cell": {"a": 7.441, "b": 8.594, "c": 7.445, "beta": 109.59}, "sites": [["Sr", "2e", 0, 0.1244, 0.25], ["La", "2e", 0, 0.6264, 0.25], ["La", "2f", 0.5, 0.3741, 0.25], ["La", "2f", 0.5, 0.8763, 0.25], ["P", "4g", 0.2513, 0.3806, 0.5064], ["P", "4g", 0.2613, 0.1307, 0.9973]], "relaxed_in": "r²SCAN+rVV10", "starting_structure": "a calculated one from the Alexandria database"}, "ground_state": {"method": "r²SCAN+rVV10", "program": "dft", "energy_above_hull_meV_per_atom": 94, "band_gap_eV": 0.0, "magnetic_order": "none"}, "run_times": {"this_property": ["HSE06 single point with band energies (16 atoms, 40 k-points, bands at 8 k-points): 32 s on 32 vCPUs (Intel Xeon)."]}}